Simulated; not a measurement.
{"material": "amorphous SiO₂/largely crystalline HfO₂ with an oxide layer of 75% Mo and 25% Gd", "family": "dipole layers between amorphous silica and largely crystalline hafnia", "design": {"dopant": "Mo", "codopant": "Gd", "share": 25}, "added_cations_1e14_per_cm2": {"Gd": 1.81, "Mo": 5.44}, "method": "Learned potentials made this structure. NEP89 quenched the two films, and PET-MAD relaxed them, and then, with every mass set to 25 u, melted the middle of the stack at 5000 K, held it at 3200 K for 4.5 ps, cooled it to 1400 K in 9 ps and then to 100 K, and relaxed it. r²SCAN in VASP at 420 eV (PAW, Γ point, dipole correction) then relaxed it for up to 12 steps, towards 0.12 eV/Å. Atoms tagged 0 stayed where the potentials put them, and those tagged 2 moved as one body. A threshold shift is the vacuum step of a blank, which is the same stack with a layer of HfO₂, less this stack's. The learned potential is poor for open 4f shells, so it melted Y in place of Gd, and only the DFT relaxation tells the two apart. There Gd is trivalent, with its 4f electrons held in the core, so their levels are left out of the gap. Our DFT code has no PAW file of Eu, Gd or Yb with 4f in the core, so VASP calculated these cells. The undoped ones are our DFT code's.", "check_against_measurements": "This method missed its check: for six elements, differences between mean shifts were 0.32 V off, where 0.25 was allowed and predicting no change gives 0.44. That supports a large change's direction, and not its size. The other quantities are unchecked. Measured with Gd alone, in other stacks: about −0.35 V from a cap of unknown dose, though +0.11 V without the gate's silicon overlayer (Caraveo-Frescas et al., Applied Physics Letters, 2012). No measured shift was compared for Mo.", "limits": "There is no silicon channel, gate metal or fixed charge, and the layer was put at the interface by hand. The potentials have no explicit long-range electrostatics. PET-MAD's energies favour large dipoles more than r²SCAN's do, so it probably exaggerates differences between layers. The slab's free faces can set its gap. The melt's height is fixed by an assumed volume for each oxide, which the added thickness mostly repeats.", "note": "This is one small glass. Its step scatters from glass to glass by 0.6 to 1.2 V, depending on the layer, so only the mean of many is a prediction. A state's shares are of its weight inside VASP's PAW spheres, and another division would give other shares.", "zero_of_the_shifts": "The blank only adds HfO₂ to HfO₂, which should shift nothing, yet its vacuum step lies 0.26 ± 0.05 V from that of the stack with no layer, for an unknown cause. So the zero of these shifts is unsure by about that much, and those from the blank were mostly more negative than the measured ones.", "threshold_shift_of_all_cells_V": {"mean": -0.372, "standard_error": 0.076, "cells": 127, "mean_from_the_stack_with_no_layer": -0.111}, "r2SCAN": {"vacuum_step_hafnia_less_silica_eV": -2.015, "slab_gap_eV": 2.437, "highest_filled_state_shares": {"O": 0.97, "Si": 0.01, "Hf": 0.0, "Gd": 0.02, "Mo": 0.0}, "lowest_empty_state_shares": {"O": 0.21, "Si": 0.0, "Hf": 0.06, "Gd": 0.01, "Mo": 0.72}, "threshold_shift_V": 1.064, "largest_force_left_eV_per_angstrom": 0.14, "dopants": {"Gd": {"effective_coordination_number": 5.02, "oxygen_bond_angstrom": 2.268, "share_of_its_oxygens_on_Si": 0.33, "share_of_its_oxygens_on_Hf": 0.08}, "Mo": {"effective_coordination_number": 3.91, "oxygen_bond_angstrom": 1.782, "share_of_its_oxygens_on_Si": 0.08, "share_of_its_oxygens_on_Hf": 0.46}}, "Si_O_Si_bridges": 46, "oxygens_on_one_Si": 4, "O_O_bonds": 0}, "structure_from_the_learned_potentials": {"cell_angstrom": [10.5, 10.5, 30.0], "elements": "O O O O Si O O Si O O O Si O O Si O O Si O O O O O O O O O O Si O Si O Si O O Si O Si O O O O Si O Si O O Si O O Si Si Si O O Si O O O O O Si Si O Si Si O Si Si Si O O O O O O O O O O Hf Hf Hf Hf Hf O Hf O O Hf Hf O O O O O O O O Hf O O O Hf Hf O Hf O O Hf Hf O Hf O O Hf O O O O O O Hf O O Hf Hf Hf O O Hf Hf Hf O Hf O O O O O O O O O Gd O O O O Mo O Mo O O Mo O Mo O O O Mo O O O O O Gd O O Mo O O O", "tags": "01000010101100001000110010110110011101110110101010101000111111100011011021212121222121112212122222112212122111122221211112211211211122221111122111111111111111111111111111111", "positions_angstrom": [[1.927, 1.31, 7.419], [8.736, 8.625, 12.146], [3.949, 4.829, 5.648], [0.362, 1.265, 5.298], [1.901, 1.433, 5.786], [4.692, 8.739, 5.164], [6.566, 6.344, 11.965], [2.369, 4.428, 5.778], [1.169, 1.588, 12.122], [0.579, 6.617, 7.222], [0.58, 6.649, 11.675], [5.114, 5.652, 12.197], [9.398, 4.539, 6.999], [5.057, 4.369, 7.849], [8.849, 8.543, 5.844], [2.846, 0.21, 5.272], [0.883, 9.499, 11.698], [0.757, 1.27, 8.536], [10.086, 7.746, 5.123], [2.122, 8.178, 5.643], [9.253, 0.638, 11.571], [8.858, 5.256, 11.265], [7.41, 8.107, 5.211], [7.438, 3.297, 8.224], [5.366, 2.724, 9.84], [5.612, 6.641, 6.458], [4.858, 7.872, 9.253], [2.42, 8.165, 10.045], [5.364, 5.053, 6.418], [0.622, 4.071, 11.632], [4.461, 2.787, 11.178], [6.166, 9.104, 7.282], [8.04, 3.655, 6.747], [2.923, 3.077, 10.836], [0.124, 5.209, 9.328], [8.844, 8.289, 9.023], [9.86, 1.13, 7.731], [0.151, 0.365, 12.335], [4.56, 1.269, 11.754], [0.712, 2.462, 9.594], [2.357, 2.89, 5.225], [8.227, 9.638, 9.669], [7.542, 5.98, 10.707], [6.804, 4.389, 5.937], [1.357, 2.789, 11.049], [1.598, 4.3, 7.234], [4.384, 9.076, 11.564], [5.981, 8.136, 5.974], [6.711, 10.353, 11.65], [1.528, 5.65, 5.023], [5.207, 10.422, 11.1], [9.491, 1.085, 6.144], [6.105, 3.828, 8.951], [8.904, 10.156, 5.692], [3.611, 9.394, 7.47], [0.962, 7.053, 5.705], [4.975, 4.037, 12.105], [10.374, 8.175, 9.52], [7.955, 7.082, 9.616], [1.141, 10.431, 9.354], [6.531, 5.016, 9.914], [8.216, 9.876, 11.305], [3.905, 7.858, 10.571], [8.875, 8.168, 7.418], [4.966, 9.235, 8.361], [0.256, 5.11, 7.737], [4.005, 6.411, 11.28], [10.462, 5.384, 10.951], [3.306, 9.262, 5.87], [1.079, 9.028, 10.127], [5.132, 10.427, 9.453], [8.444, 2.309, 5.924], [2.514, 6.58, 24.915], [4.318, 10.456, 19.415], [2.509, 1.33, 24.918], [2.424, 0.151, 21.259], [6.011, 9.02, 24.973], [7.67, 0.504, 19.418], [4.258, 1.37, 22.963], [5.762, 7.879, 20.743], [9.512, 5.208, 23.443], [4.262, 2.623, 24.547], [0.763, 7.872, 24.545], [6.587, 9.139, 16.2], [7.76, 7.873, 24.545], [2.806, 7.897, 20.537], [0.882, 6.758, 20.866], [9.528, 0.232, 21.292], [7.761, 1.372, 22.962], [0.762, 2.622, 24.546], [0.696, 1.658, 20.894], [2.512, 9.02, 24.977], [0.399, 8.481, 20.005], [0.763, 4.094, 23.157], [0.758, 1.371, 22.961], [2.512, 3.771, 24.975], [9.51, 6.577, 24.915], [7.759, 6.622, 22.96], [1.275, 5.762, 19.09], [2.271, 9.559, 19.467], [6.01, 6.579, 24.915], [9.512, 3.768, 24.968], [5.915, 2.646, 20.957], [2.514, 10.458, 23.448], [9.41, 9.8, 19.431], [6.011, 1.33, 24.918], [6.011, 5.209, 23.444], [1.442, 3.234, 18.3], [9.533, 5.944, 21.16], [7.612, 6.571, 20.715], [4.338, 1.51, 20.854], [7.761, 9.345, 23.157], [6.012, 10.459, 23.447], [9.512, 9.017, 24.968], [6.012, 3.77, 24.972], [7.781, 1.921, 20.879], [4.259, 6.62, 22.958], [1.202, 5.461, 16.285], [2.647, 0.122, 17.546], [2.539, 2.719, 20.851], [5.942, 0.15, 21.4], [4.261, 4.093, 23.158], [4.261, 7.871, 24.545], [8.072, 8.463, 20.072], [5.823, 8.511, 18.014], [7.762, 2.623, 24.546], [6.221, 9.531, 19.744], [5.73, 6.395, 17.644], [4.262, 9.343, 23.158], [2.508, 5.376, 21.268], [2.724, 4.125, 19.418], [4.31, 6.546, 20.872], [9.513, 10.458, 23.445], [0.765, 9.345, 23.159], [2.512, 5.208, 23.445], [7.761, 4.095, 23.156], [7.212, 6.011, 18.858], [6.646, 7.199, 16.023], [6.02, 5.441, 21.374], [1.952, 8.146, 17.794], [0.004, 1.071, 16.25], [9.512, 1.326, 24.918], [0.76, 6.619, 22.961], [9.619, 2.796, 20.946], [10.489, 7.953, 13.23], [8.774, 9.677, 17.365], [10.359, 3.522, 14.439], [7.59, 4.14, 14.086], [3.295, 2.313, 16.128], [0.901, 6.719, 17.516], [8.966, 4.492, 16.669], [9.673, 10.078, 15.749], [4.947, 8.958, 14.921], [4.203, 5.608, 19.046], [7.522, 3.615, 17.497], [10.448, 10.368, 13.848], [4.031, 7.414, 14.787], [5.409, 0.448, 16.802], [5.97, 4.404, 17.039], [7.548, 2.107, 16.742], [9.048, 4.664, 14.759], [0.097, 8.594, 15.647], [0.671, 0.43, 19.256], [9.76, 7.08, 17.703], [2.46, 7.757, 14.191], [3.909, 6.695, 16.378], [1.133, 3.032, 16.241], [4.736, 6.086, 13.744], [9.413, 6.293, 14.251], [3.952, 1.27, 17.395], [4.134, 2.51, 18.788], [8.016, 9.937, 14.967], [7.774, 3.289, 19.192]]}, "structure_after_r2SCAN": {"cell_angstrom": [10.5, 10.5, 30.0], "elements": "O O O O Si O O Si O O O Si O O Si O O Si O O O O O O O O O O Si O Si O Si O O Si O Si O O O O Si O Si O O Si O O Si Si Si O O Si O O O O O Si Si O Si Si O Si Si Si O O O O O O O O O O Hf Hf Hf Hf Hf O Hf O O Hf Hf O O O O O O O O Hf O O O Hf Hf O Hf O O Hf Hf O Hf O O Hf O O O O O O Hf O O Hf Hf Hf O O Hf Hf Hf O Hf O O O O O O O O O Gd O O O O Mo O Mo O O Mo O Mo O O O Mo O O O O O Gd O O Mo O O O", "tags": "01000010101100001000110010110110011101110110101010101000111111100011011021212121222121112212122222112212122111122221211112211211211122221111122111111111111111111111111111111", "positions_angstrom": [[1.927, 1.31, 7.419], [8.638, 8.574, 12.102], [3.949, 4.829, 5.648], [0.362, 1.265, 5.298], [1.901, 1.433, 5.786], [4.692, 8.739, 5.164], [6.529, 6.332, 11.979], [2.369, 4.428, 5.778], [1.069, 1.556, 12.197], [0.579, 6.617, 7.222], [0.541, 6.599, 11.718], [5.072, 5.648, 12.211], [9.398, 4.539, 6.999], [5.057, 4.369, 7.849], [8.849, 8.543, 5.844], [2.846, 0.21, 5.272], [0.806, 9.475, 11.749], [0.757, 1.27, 8.536], [10.086, 7.746, 5.123], [2.122, 8.178, 5.643], [9.189, 0.599, 11.566], [8.826, 5.245, 11.263], [7.41, 8.107, 5.211], [7.438, 3.297, 8.224], [5.315, 2.725, 9.838], [5.612, 6.641, 6.458], [4.833, 7.875, 9.26], [2.374, 8.165, 10.074], [5.364, 5.053, 6.418], [0.569, 4.031, 11.65], [4.43, 2.779, 11.189], [6.166, 9.104, 7.282], [8.04, 3.655, 6.747], [2.872, 3.028, 10.91], [0.122, 5.2, 9.334], [8.81, 8.273, 9.021], [9.86, 1.13, 7.731], [0.049, 0.32, 12.396], [4.544, 1.266, 11.773], [0.695, 2.438, 9.622], [2.357, 2.89, 5.225], [8.158, 9.62, 9.644], [7.505, 5.968, 10.711], [6.804, 4.389, 5.937], [1.305, 2.738, 11.095], [1.598, 4.3, 7.234], [4.337, 9.074, 11.565], [5.981, 8.136, 5.974], [6.661, 10.332, 11.652], [1.528, 5.65, 5.023], [5.162, 10.416, 11.103], [9.491, 1.085, 6.144], [6.092, 3.81, 8.951], [8.904, 10.156, 5.692], [3.611, 9.394, 7.47], [0.962, 7.053, 5.705], [4.934, 4.034, 12.118], [10.328, 8.18, 9.559], [7.922, 7.056, 9.603], [1.12, 10.432, 9.381], [6.503, 4.988, 9.933], [8.15, 9.852, 11.277], [3.866, 7.855, 10.568], [8.875, 8.168, 7.418], [4.966, 9.235, 8.361], [0.256, 5.11, 7.737], [3.976, 6.41, 11.282], [10.433, 5.348, 10.953], [3.306, 9.262, 5.87], [1.034, 9.034, 10.164], [5.103, 10.429, 9.458], [8.444, 2.309, 5.924], [2.07, 6.453, 25.013], [3.899, 10.3, 19.549], [2.066, 1.204, 25.016], [1.994, 0.014, 21.384], [5.567, 8.894, 25.072], [7.251, 0.314, 19.516], [3.815, 1.244, 23.062], [5.324, 7.721, 20.815], [9.068, 5.082, 23.542], [3.818, 2.497, 24.646], [0.319, 7.746, 24.643], [6.271, 9.012, 16.288], [7.316, 7.746, 24.643], [2.363, 7.747, 20.662], [0.455, 6.597, 20.962], [9.086, 0.076, 21.408], [7.317, 1.246, 23.061], [0.318, 2.496, 24.644], [0.252, 1.492, 21.02], [2.068, 8.894, 25.075], [-0.022, 8.329, 20.136], [0.319, 3.968, 23.255], [0.314, 1.245, 23.06], [2.068, 3.645, 25.073], [9.066, 6.45, 25.014], [7.315, 6.496, 23.059], [0.85, 5.624, 19.174], [1.841, 9.415, 19.595], [5.566, 6.453, 25.014], [9.068, 3.642, 25.067], [5.486, 2.483, 21.064], [2.07, 10.332, 23.547], [8.995, 9.634, 19.551], [5.567, 1.204, 25.016], [5.568, 5.082, 23.543], [1.167, 3.204, 18.212], [9.099, 5.806, 21.277], [7.173, 6.433, 20.827], [3.906, 1.365, 20.957], [7.317, 9.219, 23.256], [5.568, 10.333, 23.546], [9.068, 8.89, 25.067], [5.568, 3.644, 25.07], [7.339, 1.746, 20.96], [3.816, 6.494, 23.057], [0.804, 5.43, 16.325], [2.239, -0.003, 17.697], [2.063, 2.56, 20.876], [5.522, 0.008, 21.505], [3.817, 3.967, 23.256], [3.817, 7.744, 24.644], [7.648, 8.308, 20.19], [5.517, 8.364, 18.105], [7.318, 2.497, 24.644], [5.798, 9.378, 19.854], [5.365, 6.267, 17.747], [3.818, 9.217, 23.257], [2.083, 5.228, 21.368], [2.34, 3.993, 19.476], [3.87, 6.406, 20.984], [9.069, 10.332, 23.544], [0.322, 9.218, 23.257], [2.068, 5.082, 23.543], [7.317, 3.969, 23.255], [6.817, 5.85, 18.982], [6.29, 7.073, 16.117], [5.574, 5.316, 21.49], [1.627, 8.009, 17.966], [-0.322, 1.045, 16.286], [9.068, 1.2, 25.016], [0.317, 6.493, 23.059], [9.169, 2.619, 21.015], [10.333, 7.871, 13.277], [8.552, 9.628, 17.475], [10.016, 3.541, 14.426], [7.26, 4.16, 14.158], [3.029, 2.097, 16.175], [0.522, 6.63, 17.61], [8.601, 4.375, 16.742], [9.408, 9.992, 15.832], [4.65, 8.887, 15.051], [3.806, 5.485, 19.149], [7.137, 3.462, 17.52], [10.238, 10.309, 13.901], [3.839, 7.28, 14.862], [5.065, 0.247, 16.993], [5.603, 4.312, 17.095], [7.12, 1.986, 16.697], [8.718, 4.67, 14.845], [-0.099, 8.545, 15.772], [0.245, 0.276, 19.39], [9.38, 7.035, 17.793], [2.275, 7.578, 14.217], [3.604, 6.518, 16.439], [0.884, 2.938, 16.14], [4.662, 6.076, 13.759], [9.076, 6.31, 14.347], [3.591, 1.096, 17.518], [3.747, 2.354, 18.908], [7.757, 9.731, 15.065], [7.323, 3.034, 19.21]]}, "run_times": ["melt and quench of 2 cells with the learned potential PET-MAD, 64 runs (173 atoms): 2,677 to 6,083 s each on 4 vCPUs (AMD EPYC, Intel Xeon).", "r²SCAN relaxation in VASP, 128 runs (173 atoms): 1,698 to 10,120 s each on 16 vCPUs (AMD EPYC, Intel Xeon).", "HSE06 single point in VASP, 4 runs (173 atoms): 1,449 to 2,208 s each on 16 vCPUs (AMD EPYC, Intel Xeon)."]}